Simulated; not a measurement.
{"material": "Ta₃B₄ on 3C-SiC(001)", "family": "contacts to silicon carbide", "design": {"semiconductor": "3C-SiC", "face": "(001)", "contact": "Ta3B4"}, "name": "Ta₃B₄ on 3C-SiC(001)", "semiconductor": "3C-SiC", "semiconductor_face": "(001)", "contact": "Ta3B4", "contact_structure": "relaxed from COD 1511517", "contact_space_group": "Immm", "spin": "none, so any magnetic order is left out", "terminating_element": null, "segregated_element": null, "method": "Periodic cells of alternating semiconductor and contact, each with two interfaces and its own orientation of the contact, which takes the strain. The learned potential PET-MAD chose each cell's endings and arrangement. Our DFT code then relaxed all but the semiconductor's middle in r²SCAN (PAW, 480 eV). A barrier joins r²SCAN's Fermi level to the bulk's HSE06 band edges through the electrostatic potential in that middle, with spin–orbit coupling in the valence edge. It and the interface energy are means of the cell's two interfaces. The interface energy is against the bulk semiconductor and the strained contact, whose strain energy is the learned potential's, at the chemical potentials given, which are in the middle of any range that is left free, and against the pure element for any added atoms. That with no reservoir has each cell at the potentials that favour it least, of those that the two crystals allow. A relaxation has settled once its forces are under 0.12 eV/Å and the next step promises under 0.03 eV, or once they are under 0.35 eV/Å and two steps have gained under 0.03 eV.", "check_against_measurements": {"summary": "This method failed its comparison with measurements on such contacts. Against 8 published barriers of cleanly laid or reacted contacts on bare 6H-SiC, it was 0.39 eV off (root mean square), and 0.18 eV too high on average. Seven more, on oxygen-covered 3C-SiC, were 0.71 eV too low. Over all 15, the difference between two contacts was 0.51 eV off, which is worse than the 0.41 eV of predicting none, and had the right sign in only 12 of 23 pairs that differ by 0.2 eV or more. Most compounds, and interface energies, are unchecked. The calculated gaps are 0.11 to 0.14 eV under the measured ones in Hara's thesis (Kyoto University). So these values are this method's, and aren't known to be a real contact's.", "properties": {}}, "notes": ["with one cell, the barrier is that of the arrangement found, and another search could give a different one", "every interface is clean and at 0 K; the search lets the outer 3 to 4 Å of each crystal mix, which for a reactive metal can take up most or all of the contact, as that may be only 11 Å thick", "the search is short and can miss the lowest arrangement, and the barriers have no image lowering or band bending", "the k-mesh is shifted to leave out the zone's centre, so states at a band's very edge aren't sampled; a negative barrier means that the Fermi level lies in the band, and its size is rough", "VASP supplied the band edges' small steps from the k-mesh to the true extrema, and the spin–orbit shift"], "electron_barrier_eV": 0.71, "hole_barrier_eV": 1.52, "hse06_band_gap_eV": 2.22, "interface_energy_J_per_m2": 1.61, "interface_energy_with_no_reservoir_J_per_m2": 1.71, "values_are": "means over the cells", "cells_without_a_result": 0, "barrier_standard_error_eV": 0.37, "barrier_standard_error_is": "from the difference between a cell's two interfaces", "chemical_potentials_against_the_elements_eV": {"Si": -0.36, "C": -0.36, "Ta": -0.96, "B": -0.72}, "cells": [{"contact_face": "(001)", "contact_strains_percent": [-1.8, -6.3], "area_angstrom2": 37.9, "formula": "C40B42Si40Ta32", "electron_barrier_eV": 0.71, "hole_barrier_eV": 1.52, "interface_energy_J_per_m2": 1.61, "rough_electron_barriers_at_the_semiconductors_upper_and_lower_faces_from_the_field_in_its_middle_eV": [0.34, 1.07], "k_mesh": [4, 4, 1], "largest_force_eV_per_angstrom": 0.088, "relaxation_settled": true, "thickest_mixed_layer_angstrom": 0.0, "contact_atoms": 74, "contact_atoms_over_3.6_angstrom_from_the_semiconductors": 52, "structure_from_the_learned_potential": {"lattice_angstrom": [[6.157, 0.0, 0.0], [0.0, 6.157, 0.0], [1.541, 1.539, 41.656]], "species": ["Ta", "Ta", "Ta", "Ta", "B", "B", "B", "B", "B", "B", "B", "B", "Ta", "Ta", "Ta", "Ta", "Si", "Si", "Si", "Si", "C", "C", "C", "C", "Si", "Si", "Si", "Si", "C", "C", "C", "C", "Si", "Si", "Si", "Si", "C", "C", "C", "C", "Si", "Si", "Si", "Si", "C", "C", "C", "C", "Si", "Si", "Si", "Si", "C", "C", "C", "C", "Si", "Si", "Si", "Si", "C", "C", "C", "C", "Si", "Si", "Si", "Si", "C", "C", "C", "C", "Si", "Si", "Si", "Si", "C", "C", "C", "C", "Si", "Si", "Si", "Si", "C", "C", "C", "C", "Si", "Si", "Si", "Si", "C", "C", "C", "C", "B", "B", "Ta", "Ta", "Ta", "Ta", "B", "B", "B", "B", "B", "B", "B", "B", "Ta", "Ta", "Ta", "Ta", "Ta", "Ta", "Ta", "Ta", "B", "B", "B", "B", "B", "B", "B", "B", "Ta", "Ta", "Ta", "Ta", "B", "B", "B", "B", "B", "B", "B", "B", "Ta", "Ta", "Ta", "Ta", "Ta", "Ta", "Ta", "Ta", "B", "B", "B", "B", "B", "B", "B", "B"], "cartesian_positions_angstrom": [[1.538, 1.541, -15.293], [1.538, 4.619, -15.293], [4.616, 4.619, -15.293], [4.616, 1.541, -15.293], [6.156, 6.159, -14.351], [3.077, 6.159, -14.351], [6.156, 3.08, -14.351], [3.077, 3.08, -14.351], [4.616, 3.081, -13.452], [1.538, 6.159, -13.452], [1.538, 3.081, -13.452], [4.616, 6.159, -13.452], [3.078, 1.542, -12.562], [6.157, 1.542, -12.562], [6.157, 4.62, -12.562], [3.078, 4.62, -12.562], [1.54, 1.545, -10.354], [1.54, 4.623, -10.354], [4.619, 1.545, -10.354], [4.619, 4.623, -10.354], [1.539, 3.083, -9.255], [4.617, 3.083, -9.255], [4.617, 6.162, -9.256], [1.539, 6.162, -9.255], [-0.001, 0.004, -8.177], [-0.001, 3.083, -8.175], [3.078, 3.083, -8.175], [3.078, 0.004, -8.176], [-0.002, 1.542, -7.08], [-0.001, 4.622, -7.08], [3.077, 4.622, -7.08], [3.076, 1.543, -7.079], [4.617, 4.619, -5.993], [4.617, 1.541, -5.993], [1.537, 1.541, -5.992], [1.538, 4.619, -5.992], [1.539, 0.001, -4.898], [1.539, 3.08, -4.897], [4.617, 0.002, -4.898], [4.617, 3.08, -4.898], [3.079, 3.079, -3.81], [3.079, 0.0, -3.81], [6.157, 3.079, -3.81], [6.157, 0.0, -3.81], [3.079, 4.618, -2.721], [3.079, 1.539, -2.721], [6.157, 4.618, -2.721], [6.157, 1.539, -2.721], [4.618, 1.539, -1.633], [4.618, 4.618, -1.633], [1.539, 1.539, -1.633], [1.539, 4.618, -1.633], [4.618, 3.079, -0.544], [4.618, 0.0, -0.544], [1.539, 3.079, -0.544], [1.539, 0.0, -0.544], [0.0, 0.0, 0.544], [0.0, 3.079, 0.544], [3.079, 0.0, 0.544], [3.079, 3.079, 0.544], [0.0, 1.539, 1.633], [0.0, 4.618, 1.633], [3.079, 1.539, 1.633], [3.079, 4.618, 1.633], [1.539, 4.618, 2.721], [1.539, 1.539, 2.721], [4.618, 4.618, 2.721], [4.618, 1.539, 2.721], [1.539, 0.0, 3.81], [1.539, 3.079, 3.81], [4.618, 0.0, 3.81], [4.618, 3.079, 3.81], [3.079, 3.077, 4.895], [3.079, -0.003, 4.896], [6.158, 3.077, 4.896], [6.157, -0.003, 4.896], [6.156, 1.537, 5.991], [3.08, 1.537, 5.99], [3.078, 4.615, 5.991], [0.001, 4.615, 5.992], [4.618, 4.613, 7.073], [1.54, 1.534, 7.071], [4.618, 1.534, 7.078], [1.54, 4.613, 7.078], [4.619, 6.144, 8.174], [4.619, 3.081, 8.174], [1.54, 3.065, 8.172], [1.54, 0.003, 8.173], [3.08, 6.152, 9.248], [6.159, -0.004, 9.248], [3.079, 3.074, 9.248], [6.159, 3.073, 9.248], [3.188, 1.534, 10.351], [0.109, 4.613, 10.351], [6.048, 1.534, 10.354], [2.97, 4.613, 10.354], [4.617, 1.532, 11.036], [1.539, 4.61, 11.036], [3.078, 3.075, 12.06], [6.157, -0.003, 12.06], [3.077, -0.002, 12.06], [6.155, 3.077, 12.06], [4.616, 1.536, 12.944], [1.538, 4.614, 12.944], [4.616, 4.614, 12.989], [1.537, 1.536, 12.989], [3.071, 4.615, 13.923], [6.15, 1.537, 13.923], [3.082, 1.537, 13.923], [0.004, 4.616, 13.923], [1.538, -0.005, 14.703], [1.538, 3.077, 14.703], [4.616, -0.001, 14.703], [4.616, 3.074, 14.703], [6.156, 1.538, 16.573], [6.156, 4.616, 16.573], [3.077, 1.538, 16.573], [3.077, 4.616, 16.573], [1.538, -0.001, 17.344], [1.538, 3.077, 17.344], [4.617, -0.001, 17.344], [4.617, 3.077, 17.344], [6.156, -0.001, 18.304], [6.156, 3.077, 18.304], [3.077, -0.001, 18.304], [3.077, 3.077, 18.304], [4.617, 4.617, 19.218], [4.617, 1.539, 19.219], [1.538, 4.617, 19.219], [1.538, 1.539, 19.218], [6.156, -0.001, 20.135], [6.156, 3.078, 20.135], [3.078, -0.001, 20.135], [3.078, 3.078, 20.135], [4.618, 0.0, 21.096], [4.618, 3.079, 21.095], [1.539, 0.0, 21.095], [1.539, 3.079, 21.096], [6.157, 4.617, 21.865], [6.157, 1.538, 21.865], [3.078, 4.617, 21.865], [3.078, 1.538, 21.865], [4.618, 0.001, 23.72], [4.618, 3.079, 23.72], [1.539, 0.001, 23.72], [1.539, 3.079, 23.72], [6.157, 4.619, 24.494], [6.157, 1.54, 24.494], [3.079, 4.619, 24.494], [3.079, 1.54, 24.494], [4.618, 4.619, 25.457], [4.618, 1.54, 25.457], [1.539, 4.619, 25.457], [1.539, 1.54, 25.457]]}, "structure_relaxed_in_r2scan": {"lattice_angstrom": [[6.157, 0.0, 0.0], [0.0, 6.157, 0.0], [1.539, 1.537, 41.781]], "species": ["Ta", "Ta", "Ta", "Ta", "B", "B", "B", "B", "B", "B", "B", "B", "Ta", "Ta", "Ta", "Ta", "Si", "Si", "Si", "Si", "C", "C", "C", "C", "Si", "Si", "Si", "Si", "C", "C", "C", "C", "Si", "Si", "Si", "Si", "C", "C", "C", "C", "Si", "Si", "Si", "Si", "C", "C", "C", "C", "Si", "Si", "Si", "Si", "C", "C", "C", "C", "Si", "Si", "Si", "Si", "C", "C", "C", "C", "Si", "Si", "Si", "Si", "C", "C", "C", "C", "Si", "Si", "Si", "Si", "C", "C", "C", "C", "Si", "Si", "Si", "Si", "C", "C", "C", "C", "Si", "Si", "Si", "Si", "C", "C", "C", "C", "B", "B", "Ta", "Ta", "Ta", "Ta", "B", "B", "B", "B", "B", "B", "B", "B", "Ta", "Ta", "Ta", "Ta", "Ta", "Ta", "Ta", "Ta", "B", "B", "B", "B", "B", "B", "B", "B", "Ta", "Ta", "Ta", "Ta", "B", "B", "B", "B", "B", "B", "B", "B", "Ta", "Ta", "Ta", "Ta", "Ta", "Ta", "Ta", "Ta", "B", "B", "B", "B", "B", "B", "B", "B"], "cartesian_positions_angstrom": [[1.539, 1.541, -15.342], [1.539, 4.62, -15.342], [4.618, 4.62, -15.342], [4.618, 1.541, -15.342], [6.157, 6.159, -14.383], [3.078, 6.159, -14.384], [6.157, 3.08, -14.384], [3.078, 3.08, -14.383], [4.617, 3.08, -13.51], [1.538, 6.159, -13.51], [1.54, 3.08, -13.51], [4.618, 6.159, -13.51], [3.078, 1.54, -12.6], [6.157, 1.543, -12.6], [6.157, 4.618, -12.6], [3.078, 4.621, -12.6], [1.539, 1.541, -10.359], [1.539, 4.619, -10.359], [4.617, 1.541, -10.359], [4.617, 4.619, -10.359], [1.539, 3.08, -9.256], [4.617, 3.08, -9.256], [4.617, 6.158, -9.256], [1.539, 6.158, -9.256], [-0.001, 0.001, -8.166], [-0.0, 3.08, -8.166], [3.078, 3.08, -8.166], [3.078, 0.001, -8.166], [-0.001, 1.54, -7.073], [-0.001, 4.619, -7.073], [3.078, 4.619, -7.073], [3.078, 1.54, -7.073], [4.617, 4.619, -5.987], [4.617, 1.54, -5.987], [1.539, 1.54, -5.987], [1.539, 4.619, -5.987], [1.539, 0.0, -4.894], [1.539, 3.079, -4.894], [4.618, 0.0, -4.894], [4.618, 3.079, -4.894], [3.079, 3.079, -3.81], [3.079, 0.0, -3.81], [6.157, 3.079, -3.81], [6.157, 0.0, -3.81], [3.079, 4.618, -2.721], [3.079, 1.539, -2.721], [6.157, 4.618, -2.721], [6.157, 1.539, -2.721], [4.618, 1.539, -1.633], [4.618, 4.618, -1.633], [1.539, 1.539, -1.633], [1.539, 4.618, -1.633], [4.618, 3.079, -0.544], [4.618, 0.0, -0.544], [1.539, 3.079, -0.544], [1.539, 0.0, -0.544], [0.0, 0.0, 0.544], [0.0, 3.079, 0.544], [3.079, 0.0, 0.544], [3.079, 3.079, 0.544], [0.0, 1.539, 1.633], [0.0, 4.618, 1.633], [3.079, 1.539, 1.633], [3.079, 4.618, 1.633], [1.539, 4.618, 2.721], [1.539, 1.539, 2.721], [4.618, 4.618, 2.721], [4.618, 1.539, 2.721], [1.539, 0.0, 3.81], [1.539, 3.079, 3.81], [4.618, 0.0, 3.81], [4.618, 3.079, 3.81], [3.079, 3.078, 4.894], [3.079, -0.0, 4.894], [6.157, 3.078, 4.894], [6.157, -0.0, 4.894], [6.155, 1.539, 5.987], [3.081, 1.539, 5.987], [3.076, 4.617, 5.988], [0.002, 4.617, 5.987], [4.618, 4.617, 7.066], [1.539, 1.539, 7.066], [4.618, 1.538, 7.076], [1.539, 4.617, 7.076], [4.618, 6.143, 8.163], [4.618, 3.091, 8.162], [1.539, 3.064, 8.163], [1.539, 0.013, 8.163], [3.078, 6.156, 9.238], [6.157, -0.001, 9.238], [3.079, 3.077, 9.238], [6.156, 3.078, 9.238], [3.186, 1.538, 10.334], [0.108, 4.616, 10.334], [6.049, 1.538, 10.334], [2.97, 4.617, 10.334], [4.618, 1.538, 11.032], [1.539, 4.616, 11.032], [3.078, 3.077, 12.02], [6.156, -0.001, 12.02], [3.079, -0.001, 12.02], [6.158, 3.077, 12.02], [4.617, 1.538, 12.944], [1.539, 4.617, 12.944], [4.617, 4.616, 12.971], [1.539, 1.538, 12.971], [3.076, 4.616, 13.874], [6.155, 1.538, 13.874], [3.08, 1.538, 13.874], [0.001, 4.616, 13.874], [1.539, -0.001, 14.705], [1.539, 3.077, 14.706], [4.617, -0.002, 14.706], [4.617, 3.078, 14.705], [6.157, 1.538, 16.601], [6.156, 4.617, 16.601], [3.077, 1.538, 16.601], [3.078, 4.617, 16.601], [1.539, -0.001, 17.366], [1.539, 3.078, 17.366], [4.617, -0.001, 17.366], [4.617, 3.077, 17.366], [6.156, -0.001, 18.33], [6.156, 3.078, 18.33], [3.078, -0.001, 18.33], [3.078, 3.078, 18.33], [4.617, 4.617, 19.226], [4.617, 1.538, 19.226], [1.539, 4.617, 19.226], [1.539, 1.538, 19.226], [6.156, -0.001, 20.168], [6.156, 3.078, 20.168], [3.078, -0.001, 20.168], [3.078, 3.078, 20.168], [4.617, -0.001, 21.132], [4.617, 3.078, 21.132], [1.539, -0.0, 21.132], [1.539, 3.078, 21.132], [6.156, 4.617, 21.909], [6.158, 1.539, 21.909], [3.079, 4.617, 21.909], [3.077, 1.539, 21.909], [4.617, -0.001, 23.762], [4.617, 3.078, 23.762], [1.539, -0.0, 23.762], [1.539, 3.078, 23.762], [6.157, 4.617, 24.563], [6.157, 1.539, 24.563], [3.078, 4.617, 24.563], [3.078, 1.539, 24.563], [4.618, 4.617, 25.516], [4.618, 1.539, 25.517], [1.539, 4.617, 25.517], [1.539, 1.539, 25.516]]}}], "notes_on_the_results": {"notes": ["the search could add or remove atoms at the chemical potentials given, as if from a reservoir, and the interface energy includes what that gained; had the two crystals been their only source, with pure elements left over, the same cells would give 1.71 J/m², or less if those elements reacted in turn"]}, "run_times": ["structure search with the learned potential PET-MAD, 2 runs (154 to 185 atoms): 646 to 799 s each on 16 vCPUs (AMD EPYC).", "r²SCAN relaxation in our DFT code (154 atoms): 64 s on 16 vCPUs (AMD EPYC).", "r²SCAN single point in our DFT code (154 atoms): 274 s on 16 vCPUs (AMD EPYC)."]}